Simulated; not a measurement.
{"formula": "Au6Al2Sn", "space_group": "C2/m", "property": "electric field gradients and quadrupole couplings", "method": {"name": "r²SCAN", "program": "dft", "known_error": "These runs use's own PAW data, which differ from the ground state's."}, "notes": ["The gradients are for atoms at rest. Vzz is the tensor's principal value of largest size. A coupling is the size of eQVzz/h, for the isotope's tabulated quadrupole moment Q (Stone, IAEA, INDC(NDS)-0833, 2021). A site's number counts its element's sites in the structure's order.", "Spin–orbit coupling is left out, which can move the gradients at and beside Au and Sn. In our tests it moved some heavy elements' by next to nothing, and Bi's in Bi₂Se₃ by over half."], "caution": "Some of these results are doubtful; see the notes after them.", "values": {"sites": {"Au1": {"Vzz_1e21_V_per_m2": 19.0, "asymmetry": 0.22, "Vzz_axis": "at 76° to its shortest bond (to Al)", "isotope": "197Au", "quadrupole_coupling_size_MHz": 252, "highest_NQR_line_MHz": 127}, "Au2": {"Vzz_1e21_V_per_m2": 4.46, "asymmetry": 0.37, "Vzz_axis": "at 25° to its shortest bond (to Al)", "isotope": "197Au", "quadrupole_coupling_size_MHz": 59.0, "highest_NQR_line_MHz": 30.2}, "Au3": {"Vzz_1e21_V_per_m2": 17.5, "asymmetry": 0.13, "Vzz_axis": "at 27° to its shortest bond (to Al)", "isotope": "197Au", "quadrupole_coupling_size_MHz": 231, "highest_NQR_line_MHz": 116}, "Al": {"Vzz_1e21_V_per_m2": 1.48, "asymmetry": 0.36, "isotope": "27Al", "quadrupole_coupling_size_MHz": 5.24, "highest_NQR_line_MHz": 1.53}, "Sn": {"Vzz_1e21_V_per_m2": 18.0, "asymmetry": 0.01}}}, "structure": {"cell": {"a": 8.234, "b": 4.578, "c": 9.155, "beta": 98.8}, "sites": [["Au", "4i", 0.0958, 0, 0.7066], ["Au", "4i", 0.3427, 0, 0.0935], ["Au", "4i", 0.4094, 0, 0.6255], ["Al", "4i", 0.2434, 0, 0.361], ["Sn", "2a", 0, 0, 0]], "relaxed_in": "r²SCAN", "starting_structure": "a calculated one from the Alexandria database"}, "ground_state": {"method": "r²SCAN", "program": "dft", "energy_above_hull_meV_per_atom": 53, "magnetic_order": "none"}, "notes_on_the_results": {"notes": ["By Löwdin's projections in the DFT code, Au1's d orbitals hold 9.68 electrons, and dxy + dx²−y² − (dxz + dyz)/2 − dz² is −0.05, with z along the axis of Vzz; Au2's d orbitals hold 9.69 electrons, and dxy + dx²−y² − (dxz + dyz)/2 − dz² is +0.03, with z along the axis of Vzz; Au3's d orbitals hold 9.64 electrons, and dxy + dx²−y² − (dxz + dyz)/2 − dz² is −0.04, with z along the axis of Vzz. These counts move charge from anions to cations, so they compare only between sites with like neighbours, and to about 0.03 electron. A positive imbalance makes Vzz more positive, but uneven p orbitals, which aren't counted, often outweigh it.", "The gradient at Au1, Au2 and Au3 is less sure than the known error says. Those of linear gold(I) were 11 to 38% too small, and those of square-planar gold(III) up to 1.9 mm/s off, most of all where the measured one is near zero.", "At Al and Sn, a coarser mesh of k-points may change the gradient by up to a quarter, or by 0.04 × 10²¹ V/m² where it is small."]}, "run_times": {"this_property": ["r²SCAN single point with electric field gradients (9 atoms, 2,400 k-points): 46 s on 16 vCPUs (Intel Xeon).", "r²SCAN single point with electric field gradients on a coarser k-mesh as a check (9 atoms, 1,176 k-points): 2.0 min on 4 vCPUs (Intel Xeon).", "r²SCAN single point (9 atoms, 576 k-points): 14 s on 16 vCPUs (AMD EPYC).", "Together these used 24 vCPU-minutes."]}}